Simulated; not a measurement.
{"formula": "Na2Sn(OH)6", "space_group": "R-3", "property": "band gap under pressure", "method": {"name": "r²SCAN+rVV10, from cells of slightly less and more volume with the shape and atoms relaxed, at 0 K", "program": "dft", "known_error": "In our tests of r²SCAN on nine mostly stiff crystals without moments, the gap's dE/d ln V was on average 1.0 eV from the measured one and its dE/dP 7 meV per GPa, though a soft crystal's error per GPa can be many times that."}, "notes": ["Its molecules, chains or layers are only weakly bound to one another, so the modulus, and any slope per GPa, is rough.", "The slopes leave out spin–orbit coupling, which can change them.", "The remaining notes are on the crystal's structure and ground state.", "A real form can lie above another if it is made at high pressure or temperature. DFT can also misrank two forms, as r²SCAN puts rutile above anatase, and hcp Co above bcc.", "The gap in r²SCAN+rVV10 is typically 20 to 30% too narrow, by our tests."], "structure": {"cell": {"a": 5.875, "c": 13.922}, "sites": [["Na", "6c", 0, 0, 0.333], ["Sn", "3a", 0, 0, 0], ["O", "18f", 0.0017, 0.296, 0.0813], ["H", "18f", 0.039, 0.2787, 0.1476]], "relaxed_in": "r²SCAN+rVV10", "starting_structure": "a measured one from the Crystallography Open Database"}, "values": {"gap_slope_with_pressure_meV_per_GPa": 66.2, "gap_slope_with_log_volume_eV": -2.4, "least_direct_gap_slope_with_log_volume_eV": -1.79, "hydrostatic_bulk_modulus_GPa": 36.2}, "ground_state": {"method": "r²SCAN+rVV10", "program": "dft", "energy_above_hull_meV_per_atom": 8, "band_gap_eV": 4.19, "band_gap_with_spin_orbit_eV": 4.19, "magnetic_order": "none"}, "notes_on_the_results": {"notes": ["With 2% less and more volume (steps of 0.02 in ln V), and the shape and atoms relaxed, the pressure changes by +0.77 and −0.68 GPa, which is a bulk modulus of 36.2 GPa. Each 1% of volume changes a by 0.28% and c by 0.44%.", "The r²SCAN+rVV10 gap changes by +49 meV when squeezed and by −47 meV when stretched, so dE/d ln V is −2.40 eV and dE/dP is 66.2 meV per GPa.", "The least direct gap changes by +37 meV when squeezed and by −35 meV when stretched, so its dE/d ln V is −1.79 eV and its dE/dP is 49.4 meV per GPa.", "The remaining notes are on the crystal's structure and ground state.", "The crystal lies 8 meV per atom above another structure of this formula, one from OQMD in space group P-3."]}, "run_times": {"this_property": ["r²SCAN+rVV10 relaxation in a fixed cell, 5 runs (15 atoms, 7×7×7 k-mesh): from 6 s (1 step) to 20 s (6 steps) on 16 vCPUs (AMD EPYC), summing to 59 s.", "r²SCAN+rVV10 single point with band energies, 3 runs (15 atoms, 4×4×4 k-mesh, bands at 44 k-points): 9 s each on 4 vCPUs (AMD EPYC), summing to 27 s.", "Together these used 18 vCPU-minutes."]}}